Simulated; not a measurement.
{"formula": "Ca2PtGe", "space_group": "Amm2", "property": "plasma frequency and Fermi velocity", "method": {"name": "r²SCAN", "program": "The DFT code and BoltzTraP2 26.3.1", "known_error": "In our tests on 28 metals, its plasma frequencies missed the measured ones by 13% in the median and were mostly too high, most of all in the magnets Fe and FeSn, at 1.7 and 2.6 times the measured."}, "notes": ["BoltzTraP2 interpolated the bands from 864 irreducible k-points. The sums over the Fermi surface are at 300 K, without spin–orbit coupling. The plasma frequency is Drude's, unscreened. All electrons are taken to have one mean free path λ, which isn't calculated. Correlations that make electrons heavier are left out."], "structure": {"cell": {"a": 4.443, "b": 4.491, "c": 9.979}, "sites": [["Ca", "2a", 0, 0, 0], ["Ca", "2b", 0.5, 0, 0.2902], ["Pt", "2a", 0, 0, 0.7007], ["Ge", "2b", 0.5, 0, 0.5955]], "relaxed_in": "r²SCAN", "starting_structure": "a calculated one from the Alexandria database"}, "values": {"plasma_frequency_eV": 3.65, "rms_fermi_velocity_1e5_m_per_s": 4.96, "resistivity_times_mean_free_path_1e-16_ohm_m2": 20.1, "lowest_plasma_frequency_eV": 1.96, "highest_plasma_frequency_eV": 5.48, "resistivity_times_mean_free_path_along_best_axis_1e-16_ohm_m2": 9.78, "resistivity_times_mean_free_path_along_worst_axis_1e-16_ohm_m2": 64.9}, "ground_state": {"method": "r²SCAN", "program": "dft", "energy_above_hull_meV_per_atom": 70, "magnetic_order": "none"}, "notes_on_the_results": {"notes": ["The plasma frequency is 5.48 eV along a, 2.49 along b and 1.96 along c, with a root mean square of 3.65. On their own k-mesh, these sums have 0.52 states per eV and atom at the Fermi level.", "The resistivity times λ is 9.78 × 10⁻¹⁶ Ω m² along a, 31.6 along b and 64.9 along c, with a harmonic mean of 20.1."]}, "run_times": {"this_property": ["r²SCAN single point with band energies, 4 runs (4 atoms, 504 k-points): from 17 s (bands at 150 k-points) to 27 s (bands at 320 k-points) on 4 vCPUs (Intel Xeon), summing to 89 s.", "r²SCAN single point with band energies (4 atoms, 504 k-points, bands at 864 k-points): 12 s on 16 vCPUs (Intel Xeon).", "BoltzTraP2, band interpolation and Boltzmann transport, 3 runs (4 atoms, 4 bands): from 4 s (150 irreducible k-points) to 6 s (864 irreducible k-points) on 4 vCPUs (Intel Xeon), summing to 15 s.", "Together these used 10 vCPU-minutes."]}}